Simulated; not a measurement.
{"formula": "CaScMg2", "space_group": "P4/mmm", "property": "orbital make-up of the electronic states", "method": {"name": "r²SCAN, with Löwdin's projections of the states", "program": "our DFT code", "known_error": "In our tests on 61 crystals, our DFT code and VASP agreed within 0.05 eV on a centre and 1 point on a share nine times in ten, but another choice of orbitals often changes a share by 10 to 60% of itself, and typically moves a centre by 0.1 eV, or by 0.3 for an early metal's d and 0.7 for a metal's p."}, "notes": ["Our DFT code projects the states on free atoms' orbitals, made orthogonal by Löwdin's method, and our own script averages over energy, so counts and shares are approximate.", "A shell's centre is the mean energy of the middle 80% of its filled states, over all its element's atoms, and its marks are the means around their 10% and 90% points. Its count includes its share of the bonds, so a formally empty shell has one too.", "Energies are from the Fermi level, and states are counted down to −17 eV. A shell may have gaps between its marks, so its centre is a mean and needn't be a level. Weight in a distant band can pull a mark far out, and the centre too.", "Densities of states are of both spins, and are converged to about 5%, except beside narrow peaks and in dips. Those at the Fermi level are averaged over about 0.1 eV, so beside a steep edge they take in its tail.", "The rest of the states lies in shells that aren't named, such as most elements' outer s, or in no orbital, as between the atoms. Most metals' empty p shells aren't projected on, so their neighbours' counts and shares take in part of that weight.", "The empty d shell of Ca is projected on for the shares, and not for the counts.", "The d shells of Ca and Sc are wide enough to take in part of the neighbours' states, so their weight in the filled states and at the Fermi level can be too high."], "caution": "The crystal's structure or ground state is in some doubt; see the notes after the results.", "values": {"filled_shells": {"Sc 3d": {"electrons_per_atom": 2.1, "centre_eV": -0.9, "lower_mark_eV": -2.4, "upper_mark_eV": -0.2}}, "states_at_the_fermi_level_per_eV_per_atom": 0.73, "mean_states_per_eV_per_atom_in_ranges_from_the_fermi_level": {"−1.5 to 0 eV": 0.72, "−0.3 to 0 eV": 0.82, "0 to 0.3 eV": 0.76, "0 to 1.5 eV": 0.8}, "shares_at_the_fermi_level_percent": {"Sc 3d": 39, "Ca 3d": 26, "the rest": 36}, "states_at_the_fermi_level_per_eV_per_atom_of_its_element": {"Ca 3d": 0.75, "Sc 3d": 1.14}}, "structure": {"cell": {"a": 3.749, "c": 7.68}, "sites": [["Ca", "1a", 0, 0, 0], ["Sc", "1b", 0, 0, 0.5], ["Mg", "2h", 0.5, 0.5, 0.2816]], "relaxed_in": "r²SCAN", "starting_structure": "a calculated one from the Alexandria database"}, "ground_state": {"method": "r²SCAN", "program": "our DFT code", "energy_above_hull_meV_per_atom": 59, "magnetic_order": "ferromagnetic", "kind_of_order_is_decided_in_this_method": false}, "notes_on_the_results": {"notes": ["Within 1.5 eV of the Fermi level the density of states, per eV and atom and averaged over about 0.1 eV, is highest (1.42) at the upper end of that range. Within 1.5 eV of the Fermi level it is lowest (0.40) at the lower end of that range.", "The remaining notes are on the crystal's structure and ground state.", "The magnetic order is undecided, since the lowest states are too close to rank with confidence. DFT often gives a metal weak moments that the real one lacks, so this one's may not be real."]}, "run_times": {"this_property": ["Our DFT code, r²SCAN single point with density of states, 2 runs (4 atoms, 500 k-points, 2,916-point k-mesh for the density of states, spin-polarised): 16 to 18 s each on 16 vCPUs (AMD EPYC).", "Of these, the runs added for the analysis of the shells (methods run: r²SCAN) used 4.8 vCPU-minutes.", "Of these, the runs added for the analysis of the Fermi level (methods run: r²SCAN) used 4.3 vCPU-minutes.", "A calculation may also rest on runs that weren't added for it."]}}